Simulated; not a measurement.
{"material": "Pm-3m NbRh₃(100) on Fm-3m TiC(100)", "family": "joints between two conductors", "design": {"substrate": "TiC", "film": "NbRh3", "fit": 1}, "method": "One abrupt interface between two stoichiometric slabs in vacuum, at 0 K, with the film strained to the substrate. Indices are on the axes of each space group's standard setting. Each crystal was relaxed beforehand in r²SCAN+rVV10 in VASP. The learned potential PET-MAD ranked its faces and endings, and with D3 chose the arrangement, and but for magnetic metals and some other magnets set the film's thinning and inner displacements and each slab's far face, which DFT holds as they are. r²SCAN+rVV10 in our DFT code (PAW, 480 eV, dipole correction) relaxed up to 6 Å on each side of the interface, and the same atoms of each slab alone, for up to three pairs of endings. The values are those of the pair with the highest work of separation less the cost of its two cuts, which is the potential's less what the bare slabs gain in DFT.", "check_against_measurements": {"summary": "The works were compared with published values for 30 pairs. The 6 pairs of solid elements, whose values rest on estimated surface energies, were 0.27 J/m² off (root mean square), but the 24 of a metal on a carbide, nitride or boride, mostly measured as liquid drops and then raised by 28% (the median by which the solid metals' calculated surface energies exceed their liquids' measured surface tensions), were 1.3 J/m² too high on average, and their differences hardly beat predicting none (1.15 against 1.26 J/m²). The work functions of 41 faces, nearly all of elements, were 0.31 eV off, and 0.11 eV too low on average. Works between other compounds, and the distance, are unchecked. About a fifth of the library was added after this comparison: most of its magnets, ordered alloys and semimetals, every crystal of over 24 atoms, and those with Pr, Nd or a noble gas.", "properties": {"work of separation": {"bar": "missed, with an error in a change of 1.18 J/m², against a bar of 0.45 and 1.44 for predicting no change", "least_change_taken_as_resolved": "1.45 J/m²"}, "contact potential": {"bar": "missed, with an error in a change of 0.41 eV, against a bar of 0.30 and 0.82 for predicting no change", "least_change_taken_as_resolved": "0.45 eV"}}}, "warnings": ["Nothing tests how far the two crystals would react in time, or whether this interface could be grown. Other faces, endings or oxygen contents can give very different values."], "substrate": {"formula": "TiC", "space_group": "Fm-3m", "lattice_lengths_A": [4.326, 4.326, 4.326], "face": "(100)", "cells_in_the_ending": 1, "outer_planes_before_relaxing": "TiC, TiC at 2.2 Å", "on_the_relaxed_bare_face": "each element's outermost atom lies at a depth of 0.0 Å for C and 0.1 Å for Ti", "bare_work_function_eV": 4.63}, "film": {"formula": "NbRh3", "space_group": "Pm-3m", "lattice_lengths_A": [3.86, 3.86, 3.86], "face": "(100)", "cells_in_the_ending": 1, "outer_planes_before_relaxing": "NbRh, Rh₂ at 1.9 Å", "on_the_relaxed_bare_face": "each element's outermost atom lies at a depth of 0.0 Å for Rh and 0.2 Å for Nb", "note": "The lattice lengths are the unstrained crystal's, and the bare levels the strained film's.", "bare_work_function_eV": 4.91}, "fit": "5 cells of NbRh₃(100) on 8 of TiC(100), with [02-1] along [001], in 74.9 Å² and 156 atoms; the film is strained by +0.2% and +0.2% in the plane and −0.1% along its normal", "values": {"work_of_separation_J_per_m2": 3.81, "shortest_distance_across_A": 2.06, "contact_potential_eV": 0.28}, "standard_errors": {}, "definitions": {"work_of_separation_J_per_m2": "The energy to part the interface into two relaxed slabs, with the film still strained.", "shortest_distance_across_A": "The shortest distance between an atom of the substrate and one of the film.", "contact_potential_eV": "The film's work function less the substrate's, on the bare faces that join."}, "search": ["the learned potential PET-MAD, with D3's dispersion, relaxed 32 placings of 2 pairs of endings, and has a work of separation of 4.29 J/m² for this one", "TiC ends, before relaxing and in one cell of its face, in TiC, TiC at 2.2 Å", "NbRh₃ ends, before relaxing and in one cell of its face, in NbRh, Rh₂ at 1.9 Å"], "other_endings": ["in the same DFT with NbRh₃ ending in Rh₂, NbRh at 1.9 Å, which ranks 0.34 J/m² behind: contact potential +0.05 eV and work of separation 3.47 J/m², with a bare work function of 4.68 eV for NbRh₃ and Rh–C nearest across (its joined cell's furthest atom, of C, moved 0.98 Å)"], "bonding": "shortest distance across 2.06 Å (Rh–C, the film's atom first); contacts within 1.17 times their covalent radii and 0.7 Å of both atoms' shortest: Rh–C 12.0 per nm² at 2.06–2.35 Å, Nb–C 12.0 per nm² at 2.20–2.51 Å, Rh–Ti 10.7 per nm² at 2.50–2.97 Å, Nb–Ti 5.3 per nm² at 2.66 Å", "structure": {"cell_A": [[6.118, 6.118, 0.0], [-6.118, 6.118, 0.0], [0.0, 0.0, 35.84]], "symbols": "Ti C Ti C Ti C Ti C Ti C Ti C Ti C Ti C Ti C Ti C Ti C Ti C Ti C Ti C Ti C Ti C Ti C Ti C Ti C Ti C Ti C Ti C Ti C Ti C Ti C Ti C Ti C Ti C Ti C Ti C Ti C Ti C Ti C Ti C Ti C Ti C Ti C Ti C Ti C Ti C Ti C Ti C Ti C Ti C Ti C Ti C Ti C Ti C Rh Rh Nb Rh Rh Rh Nb Rh Rh Rh Nb Rh Rh Rh Nb Rh Rh Rh Nb Rh Rh Rh Nb Rh Rh Rh Nb Rh Rh Rh Nb Rh Rh Rh Nb Rh Rh Rh Nb Rh Rh Rh Nb Rh Rh Rh Nb Rh Rh Rh Nb Rh Rh Rh Nb Rh Rh Rh Nb Rh", "substrate_atoms": 96, "positions_from_the_learned_potential_A": [[-1.53, 4.59, 6.81], [3.06, 9.18, 6.71], [-3.06, 3.06, 8.9], [-1.53, 4.59, 8.89], [-1.53, 4.59, 11.05], [3.06, 9.18, 11.04], [-3.05, 3.07, 13.19], [-1.53, 4.59, 13.21], [-1.53, 4.59, 15.33], [3.05, 9.16, 15.37], [-2.99, 3.04, 17.41], [-1.53, 4.59, 17.54], [-1.53, 7.65, 6.81], [-3.06, 6.12, 6.71], [-3.06, 6.12, 8.9], [-1.53, 7.65, 8.89], [-1.53, 7.65, 11.05], [-3.06, 6.12, 11.04], [-3.05, 6.11, 13.19], [-1.53, 7.65, 13.22], [-1.53, 7.65, 15.34], [-3.08, 6.12, 15.37], [-3.07, 6.05, 17.41], [-1.51, 7.64, 17.75], [1.53, 1.53, 6.81], [6.12, 6.12, 6.71], [-0.0, 0.0, 8.9], [1.53, 1.53, 8.89], [1.53, 1.53, 11.05], [-0.0, 12.23, 11.04], [6.11, 6.12, 13.19], [-4.59, 7.65, 13.22], [1.53, 1.53, 15.26], [0.01, 0.02, 15.38], [6.02, 6.15, 17.41], [-4.59, 7.65, 18.29], [1.53, 4.59, 6.81], [-0.0, 3.06, 6.71], [-0.0, 3.06, 8.9], [1.53, 4.59, 8.89], [1.53, 4.59, 11.05], [-0.0, 3.06, 11.04], [-0.0, 3.07, 13.19], [1.53, 4.59, 13.22], [1.53, 4.59, 15.34], [0.02, 3.05, 15.37], [0.02, 3.13, 17.41], [1.52, 4.57, 17.75], [1.53, 7.65, 6.81], [-0.0, 6.12, 6.71], [-0.0, 6.12, 8.9], [1.53, 7.65, 8.89], [1.53, 7.65, 11.05], [-0.0, 6.12, 11.04], [-0.01, 6.12, 13.19], [1.53, 7.65, 13.22], [1.53, 7.65, 15.26], [0.01, 6.13, 15.37], [-0.07, 6.13, 17.41], [1.53, 7.65, 18.29], [1.53, 10.71, 6.81], [-0.0, 9.18, 6.71], [-0.0, 9.18, 8.9], [1.53, 10.71, 8.89], [-4.59, 4.59, 11.05], [-0.0, 9.18, 11.04], [-0.0, 9.19, 13.19], [1.53, 10.71, 13.22], [-4.59, 4.59, 15.34], [0.02, 9.17, 15.38], [0.03, 9.28, 17.41], [-4.58, 4.61, 17.75], [4.59, 4.59, 6.81], [3.06, 3.06, 6.71], [3.06, 3.06, 8.9], [4.59, 4.59, 8.89], [4.59, 4.59, 11.05], [-3.06, 9.18, 11.04], [-3.05, 9.18, 13.19], [-1.53, 10.7, 13.21], [-1.53, 10.71, 15.34], [-3.06, 9.16, 15.38], [-2.96, 9.15, 17.41], [-1.53, 10.71, 17.49], [4.59, 7.65, 6.81], [3.06, 6.12, 6.71], [3.06, 6.12, 8.9], [4.59, 7.65, 8.89], [-1.53, 1.53, 11.05], [3.06, 6.12, 11.04], [3.06, 6.11, 13.19], [4.59, 7.65, 13.22], [4.59, 7.65, 15.34], [3.04, 6.12, 15.38], [3.03, 6.02, 17.41], [4.57, 7.65, 17.75], [0.31, 3.98, 29.13], [-2.14, 2.76, 29.13], [-1.53, 4.59, 27.38], [-0.31, 2.14, 27.33], [0.3, 3.98, 25.4], [-2.14, 2.75, 25.4], [-1.53, 4.59, 23.57], [-0.31, 2.15, 23.48], [0.29, 4.0, 21.54], [-2.12, 2.77, 21.54], [-1.53, 4.59, 19.71], [-0.22, 1.98, 19.62], [-2.14, 8.87, 29.13], [1.53, 1.53, 29.13], [2.14, 3.37, 27.38], [-2.75, 7.04, 27.33], [-2.14, 8.87, 25.4], [1.53, 1.53, 25.4], [2.15, 3.37, 23.53], [-2.75, 7.03, 23.48], [-2.17, 8.92, 21.57], [1.53, 1.53, 21.6], [1.98, 3.47, 19.74], [-2.83, 7.2, 19.62], [5.2, 6.42, 29.13], [2.76, 5.2, 29.13], [3.36, 7.04, 27.38], [4.59, 4.59, 27.33], [5.2, 6.43, 25.4], [2.75, 5.2, 25.4], [3.37, 7.03, 23.53], [4.59, 4.59, 23.5], [5.23, 6.38, 21.57], [2.8, 5.23, 21.57], [3.46, 7.2, 19.74], [4.59, 4.59, 19.53], [-3.36, 5.2, 29.13], [0.31, 10.1, 29.13], [-5.2, 5.81, 27.38], [2.14, 9.48, 27.33], [-3.37, 5.2, 25.4], [0.3, 10.1, 25.4], [-5.21, 5.81, 23.53], [2.15, 9.49, 23.48], [-3.35, 5.18, 21.54], [0.26, 10.06, 21.57], [-5.04, 5.72, 19.74], [1.98, 9.41, 19.62], [1.53, 7.65, 29.13], [-0.92, 6.43, 29.13], [-0.31, 8.26, 27.38], [0.92, 5.81, 27.33], [1.53, 7.65, 25.4], [-0.92, 6.43, 25.4], [-0.31, 8.27, 23.53], [0.91, 5.81, 23.48], [1.53, 7.65, 21.6], [-0.94, 6.41, 21.54], [-0.41, 8.1, 19.75], [1.08, 5.9, 19.62]], "relaxed_positions_A": [[-1.53, 4.59, 6.81], [3.06, 9.18, 6.71], [-3.06, 3.06, 8.9], [-1.53, 4.59, 8.89], [-1.53, 4.59, 11.05], [3.06, 9.18, 11.04], [-3.06, 3.07, 13.18], [-1.53, 4.59, 13.21], [-1.53, 4.59, 15.32], [3.05, 9.16, 15.38], [-2.99, 3.05, 17.43], [-1.53, 4.59, 17.55], [-1.53, 7.65, 6.81], [-3.06, 6.12, 6.71], [-3.06, 6.12, 8.9], [-1.53, 7.65, 8.89], [-1.53, 7.65, 11.05], [-3.06, 6.12, 11.04], [-3.05, 6.11, 13.18], [-1.53, 7.65, 13.22], [-1.53, 7.65, 15.32], [-3.07, 6.12, 15.38], [-3.07, 6.05, 17.43], [-1.52, 7.65, 17.76], [1.53, 1.53, 6.81], [6.12, 6.12, 6.71], [-0.0, 0.0, 8.9], [1.53, 1.53, 8.89], [1.53, 1.53, 11.05], [-0.0, 12.23, 11.04], [6.11, 6.11, 13.18], [-4.59, 7.65, 13.22], [1.53, 1.53, 15.25], [-0.0, 0.02, 15.38], [6.02, 6.15, 17.43], [-4.59, 7.65, 18.27], [1.53, 4.59, 6.81], [-0.0, 3.06, 6.71], [-0.0, 3.06, 8.9], [1.53, 4.59, 8.89], [1.53, 4.59, 11.05], [-0.0, 3.06, 11.04], [-0.01, 3.06, 13.18], [1.53, 4.59, 13.22], [1.53, 4.59, 15.32], [0.01, 3.06, 15.38], [0.01, 3.13, 17.43], [1.53, 4.58, 17.76], [1.53, 7.65, 6.81], [-0.0, 6.12, 6.71], [-0.0, 6.12, 8.9], [1.53, 7.65, 8.89], [1.53, 7.65, 11.05], [-0.0, 6.12, 11.04], [-0.01, 6.11, 13.18], [1.53, 7.65, 13.22], [1.53, 7.65, 15.25], [0.0, 6.13, 15.38], [-0.07, 6.13, 17.43], [1.53, 7.65, 18.27], [1.53, 10.71, 6.81], [-0.0, 9.18, 6.71], [-0.0, 9.18, 8.9], [1.53, 10.71, 8.89], [-4.59, 4.59, 11.05], [-0.0, 9.18, 11.04], [-0.01, 9.18, 13.18], [1.53, 10.71, 13.22], [-4.59, 4.59, 15.32], [0.02, 9.18, 15.38], [0.03, 9.28, 17.43], [-4.59, 4.6, 17.76], [4.59, 4.59, 6.81], [3.06, 3.06, 6.71], [3.06, 3.06, 8.9], [4.59, 4.59, 8.89], [4.59, 4.59, 11.05], [-3.06, 9.18, 11.04], [-3.05, 9.19, 13.18], [-1.53, 10.71, 13.21], [-1.53, 10.71, 15.33], [-3.06, 9.16, 15.38], [-2.96, 9.15, 17.43], [-1.53, 10.71, 17.5], [4.59, 7.65, 6.81], [3.06, 6.12, 6.71], [3.06, 6.12, 8.9], [4.59, 7.65, 8.89], [-1.53, 1.53, 11.05], [3.06, 6.12, 11.04], [3.07, 6.11, 13.18], [4.59, 7.65, 13.22], [4.59, 7.65, 15.32], [3.04, 6.12, 15.38], [3.03, 6.02, 17.43], [4.57, 7.65, 17.76], [0.31, 3.98, 29.18], [-2.14, 2.76, 29.18], [-1.53, 4.59, 27.43], [-0.31, 2.14, 27.39], [0.3, 3.98, 25.46], [-2.14, 2.75, 25.46], [-1.53, 4.59, 23.62], [-0.31, 2.15, 23.53], [0.3, 4.01, 21.56], [-2.11, 2.76, 21.56], [-1.53, 4.59, 19.75], [-0.23, 2.0, 19.64], [-2.14, 8.87, 29.18], [1.53, 1.53, 29.18], [2.14, 3.37, 27.43], [-2.75, 7.04, 27.39], [-2.14, 8.87, 25.46], [1.53, 1.53, 25.46], [2.15, 3.37, 23.57], [-2.75, 7.03, 23.53], [-2.17, 8.92, 21.62], [1.53, 1.53, 21.61], [2.02, 3.46, 19.8], [-2.83, 7.18, 19.64], [5.2, 6.42, 29.18], [2.76, 5.2, 29.18], [3.37, 7.04, 27.43], [4.59, 4.59, 27.39], [5.2, 6.43, 25.46], [2.75, 5.2, 25.46], [3.36, 7.03, 23.57], [4.59, 4.59, 23.56], [5.23, 6.38, 21.62], [2.8, 5.23, 21.62], [3.46, 7.16, 19.8], [4.59, 4.59, 19.56], [-3.36, 5.2, 29.18], [0.31, 10.1, 29.18], [-5.2, 5.81, 27.43], [2.14, 9.48, 27.39], [-3.37, 5.2, 25.46], [0.31, 10.1, 25.46], [-5.21, 5.81, 23.57], [2.15, 9.48, 23.53], [-3.36, 5.17, 21.56], [0.26, 10.06, 21.62], [-5.08, 5.72, 19.8], [2.0, 9.41, 19.64], [1.53, 7.65, 29.18], [-0.92, 6.43, 29.18], [-0.31, 8.26, 27.43], [0.92, 5.81, 27.39], [1.53, 7.65, 25.46], [-0.92, 6.42, 25.46], [-0.31, 8.27, 23.57], [0.91, 5.81, 23.53], [1.53, 7.65, 21.61], [-0.95, 6.42, 21.56], [-0.4, 8.14, 19.8], [1.06, 5.89, 19.64]], "largest_force_eV_per_A": 0.018}, "run_times": ["structure search with the learned potential PET-MAD and D3 (156 atoms): 292 s on 16 vCPUs (Intel Xeon).", "r²SCAN+rVV10 relaxation of a slab in our DFT code, 5 runs (60 to 156 atoms): 38 to 359 s each on 16 vCPUs (AMD EPYC).", "r²SCAN+rVV10 single point of a slab in our DFT code, 5 runs (60 to 156 atoms): 38 to 528 s each on 16 vCPUs (AMD EPYC, Intel Xeon)."]}